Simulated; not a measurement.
{"formula": "Zr4Co2AsP", "space_group": "Pm", "property": "Bader charges", "method": {"name": "r²SCAN, with Bader's analysis of the density", "program": "our DFT code", "known_error": "In our tests on over 100 crystals, our DFT code's and VASP's mean charges of an element differed by 0.01 e in the median, and by about 0.3 e at most, in perchlorates, where our DFT code's match a calculation with all the electrons."}, "notes": ["A Bader charge is not an oxidation state: in a salt it's usually smaller, and in an alloy it also counts how the atoms share the space.", "Our own script averages the atoms' charges, and gives any maximum of the density on a bond between two like atoms of a non-metal or metalloid to those atoms.", "Electrons between the atoms, as in an electride, count as an atom's unless the density has a maximum there.", "The remaining notes are on the crystal's structure and ground state.", "r²SCAN puts the magnetic metals Cr, Fe and Co too low in energy beside many of their compounds, so one that has been made can seem unstable, most of all where that element is among its competing phases.", "r²SCAN can give a metal moments that are too large, or that the real one lacks, and can choose the wrong order."], "values": {"mean_charges_e": {"Zr": 1.48, "Co": -1.36, "As": -1.53, "P": -1.66}, "mean_basin_volumes_Å3": {"Zr": 14.7, "Co": 18.1, "As": 22.1, "P": 20.6}}, "structure": {"cell": {"a": 5.295, "b": 3.67, "c": 7.532, "beta": 109.87}, "sites": [["Zr", "1a", 0, 0, 0], ["Zr", "1a", 0.4805, 0, 0.4915], ["Zr", "1b", 0.0789, 0.5, 0.656], ["Zr", "1b", 0.5432, 0.5, 0.1245], ["Co", "1a", 0.4184, 0, 0.8546], ["Co", "1b", 0.1504, 0.5, 0.2745], ["As", "1a", 0.9112, 0, 0.3579], ["P", "1b", 0.6378, 0.5, 0.7789]], "relaxed_in": "r²SCAN", "starting_structure": "a calculated one from the Open Quantum Materials Database"}, "ground_state": {"method": "r²SCAN", "program": "our DFT code", "energy_above_hull_meV_per_atom": 25, "magnetic_order": "antiferromagnetic"}, "run_times": {"this_property": ["Our DFT code, r²SCAN single point with Bader charges (16 atoms, 336 k-points, spin-polarised): 3.5 min on 16 vCPUs (AMD EPYC)."]}}